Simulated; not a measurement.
{"formula": "Ba4In2Te2S5", "space_group": "P4/mbm", "property": "lattice thermal conductivity", "of": {"temperature_K": 600}, "method": {"name": "the phonons' Boltzmann equation with three-phonon, four-phonon and isotope scattering, and wave-like tunnelling between branches, on forces from r²SCAN+rVV10", "program": "The DFT code, phono3py 4.13 and FourPhonon 1.3, with our own scripts for the force constants", "known_error": "In our test of r²SCAN near 300 K on 7 crystals with such strongly damped phonons, it was typically a factor of 1.4 from the measured value, and mostly too low."}, "notes": ["The crystal is taken as perfectly ordered, and any mixing of its elements on one kind of site, as in a solid solution, would usually lower the conductivity, and greatly if their masses differ widely.", "The conductivity is a mean over directions, for the perfect lattice as it is at 0 K, whether or not that survives to this temperature.", "The force constants were fitted to the forces in 54 randomly displaced supercells, with Born charges found by perturbation theory with r²SCAN.", "The strongest bonds set the cubic forces' share, which says little of a loosely held atom.", "The carriers' medians are weighted by the heat that each mode carries, and that of the free path needn't be the product of the other two. These medians follow whichever modes still carry the heat, so more scattering can raise them.", "Branches are counted from the lowest at each wavevector.", "The phonons' mesh has 245 wavevectors, and a listed mode's share of the heat is that of all its equivalent wavevectors together. The modes nearest Γ also stand for the longer waves that the mesh misses, so their shares, and those of the lowest frequencies, depend on the mesh.", "Tunnelling between branches is in the conductivity, and is left out of the shares of the heat and of the medians.", "The grains' walls are taken to scatter every phonon. The values by axis within one grain have the bulk crystal's tunnelling.", "An element's sites are numbered in the order in which the structure lists them.", "Wavevectors q are in the reciprocal axes of the conventional cell.", "The values leave out spin–orbit coupling.", "The remaining notes are on the crystal's structure and ground state.", "The gap in r²SCAN+rVV10 is typically 20 to 30% too narrow, by our tests.", "With spin–orbit coupling a gap in r²SCAN+rVV10 is usually too narrow, so it needn't be nearer the real one than the gap without."], "caution": "Some of these results are doubtful; see the notes after them.", "structure": {"cell": {"a": 8.37, "c": 11.042}, "sites": [["Ba", "4e", 0, 0, 0.2815], ["Ba", "4g", 0.1576, 0.6576, 0], ["In", "4f", 0, 0.5, 0.3396], ["Te", "4h", 0.185, 0.685, 0.5], ["S", "2a", 0, 0, 0], ["S", "8k", 0.3433, 0.8433, 0.1952]], "relaxed_in": "r²SCAN+rVV10", "starting_structure": "a calculated one from the Materials Project"}, "values": {"conductivity_W_per_m_K": 0.75, "conductivity_by_axis_W_per_m_K": {"a": 0.72, "b": 0.72, "c": 0.82}, "isotopically_pure_conductivity_W_per_m_K": 0.75, "conductivity_in_100_nm_grains_W_per_m_K": 0.64, "conductivity_by_axis_within_one_100_nm_grain_W_per_m_K": {"a": 0.62, "b": 0.62, "c": 0.69}, "frequency_below_which_heat_is_carried_in_100_nm_grains_cm-1": {"50%": 35, "90%": 92}, "percent_of_heat_by_the_lowest_three_branches_in_100_nm_grains": 68, "lattice_thermal_diffusivity_mm2_per_s": 0.54, "isochoric_heat_capacity_MJ_per_m3_K": 1.38, "heat_carriers": {"median_free_path_nm": 15, "median_speed_km_per_s": 1.9, "median_lifetime_ps": 6.7, "percent_of_heat_capacity_that_carries_half_the_heat": 0.8}, "frequency_below_which_heat_is_carried_cm-1": {"50%": 34, "90%": 84}, "percent_of_heat_by_frequency_cm-1": {"0 to 20": 21, "20 to 40": 42, "40 to 60": 22, "60 to 80": 4, "80 to 100": 4, "100 to 120": 2, "over 120": 4}, "percent_of_heat_by_branch": {"1": 19, "2": 27, "3": 27, "4": 4, "5": 5, "6": 0, "7 to 78": 17}, "modes_that_carry_the_most_heat": [{"branch": 3, "at": "q = (0, 0, 1/5)", "equivalent_wavevectors": 2, "frequency_cm-1": 24, "speed_km_per_s": 3.8, "lifetime_ps": 23, "percent_of_heat": 4.8}, {"branch": 3, "at": "q = (1/7, 0, 1/5)", "equivalent_wavevectors": 8, "frequency_cm-1": 29, "speed_km_per_s": 3.3, "lifetime_ps": 9.2, "percent_of_heat": 4.7}, {"branch": 3, "at": "q = (1/7, 0, 0)", "equivalent_wavevectors": 4, "frequency_cm-1": 20, "speed_km_per_s": 3.3, "lifetime_ps": 15, "percent_of_heat": 4.3}, {"branch": 2, "at": "q = (1/7, 0, 0)", "equivalent_wavevectors": 4, "frequency_cm-1": 12, "speed_km_per_s": 2.1, "lifetime_ps": 36, "percent_of_heat": 4.3}, {"branch": 2, "at": "q = (1/7, 0, 1/5)", "equivalent_wavevectors": 8, "frequency_cm-1": 18, "speed_km_per_s": 2.1, "lifetime_ps": 20, "percent_of_heat": 3.9}, {"branch": 2, "at": "q = (1/7, 1/7, 1/5)", "equivalent_wavevectors": 8, "frequency_cm-1": 22, "speed_km_per_s": 2.0, "lifetime_ps": 17, "percent_of_heat": 2.8}, {"branch": 3, "at": "q = (1/7, 1/7, 1/5)", "equivalent_wavevectors": 8, "frequency_cm-1": 35, "speed_km_per_s": 3.0, "lifetime_ps": 7.1, "percent_of_heat": 2.7}, {"branch": 3, "at": "q = (1/7, 1/7, 0)", "equivalent_wavevectors": 4, "frequency_cm-1": 29, "speed_km_per_s": 3.3, "lifetime_ps": 11, "percent_of_heat": 2.6}], "heat_capacity_weighted_anharmonic_linewidth_percent_of_frequency": 5.3, "cubic_forces_at_classical_thermal_displacements_percent_of_harmonic": 28, "four_phonon_percent_of_heat_carrying_phonons_scattering": 12, "tunnelling_percent_of_conductivity": 20}, "ground_state": {"method": "r²SCAN+rVV10", "program": "dft", "energy_above_hull_meV_per_atom": 0, "magnetic_order": "none"}, "notes_on_the_results": {"notes": ["The conductivity would be 12% higher without four-phonon scattering, and unchanged in the relaxation-time approximation.", "Our own correction for the longest sound waves, which phono3py's mesh samples poorly, gives 12% of the conductivity.", "Tunnelling isn't calculated again for the mean values without four-phonon scattering, with one isotope of each element and in grains, but is held at 0.15 W/(m K).", "By the fitted force constants, the lowest optical mode at Γ is 50 cm⁻¹, moving the atoms mostly perpendicular to c, with 37% of its kinetic energy on Ba (26% on Ba1 and 11% on Ba2), 33% on In and 25% on Te; and the lowest mode of the waves that double the cell, at Z, is 25 cm⁻¹, moving the atoms mostly perpendicular to c, with 65% of its kinetic energy on Ba (35% on Ba2 and 30% on Ba1), 16% on S (12% on S2) and 15% on In. Under 40 cm⁻¹ the fit can be off by tens of cm⁻¹, and can hide a weak instability.", "At 600 K its phonons are strongly damped. Heat then also shifts their frequencies, which is left out, and can change the value by a third or more.", "A separate calculation of its harmonic spectrum, by frozen waves, found no imaginary mode at its own wavevectors."]}, "run_times": {"this_property": ["Drawing of randomly displaced supercells: 2 s on 4 vCPUs (Intel Xeon).", "r²SCAN+rVV10 single point, 58 runs: from 18 s (78 atoms, 4 k-points) to 2.5 min (130 atoms, 2×2×2 k-mesh) on 16 vCPUs, summing to 36 min.", "r²SCAN DFPT permittivity and Born charges with their ground state (26 atoms, 36 k-points, further k-points of its own for the field's response): 39 s on 16 vCPUs (AMD EPYC).", "phono3py and FourPhonon, phonon Boltzmann transport with three-phonon scattering and randomly sampled four-phonon processes, after a fit of force constants to given forces (26 atoms, 245 three-phonon q-points): 3.8 min on 16 vCPUs (AMD EPYC).", "Together these used 11 vCPU-hours."]}}